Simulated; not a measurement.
{"film": "amorphous In–Ga–Zn oxide (In:Ga:Zn = 5:1:6)", "defect": "one added H", "method": "Plane-wave PAW DFT in VASP 6.6.1, with the potentials In_d, Ga_d_GW, Zn, O and H, at 450 eV, in a periodic amorphous cell of about 72 metal atoms, made self-consistent at the one k-point (¼, ¼, ¼). Each run begins with a rough one in PBEsol, which in a charged cell gives a BRMIX warning, as it starts from neutral atoms. Every run is a single point at a structure that r²SCAN relaxed in our DFT code, in a cell that a learned potential had quenched. A defect's structure is a minimum from a search about one site. It needn't be the lowest there, nor its charge the stable one. The cell has one defect for about 100 O, and a uniform background cancels any charge. Its O are matched to the perfect film's by the least movement, which also names any vacant site, and a distance from the defect is from the nearest of that site and its H. r²SCAN and LAK are meta-GGAs, and HSE06 is a screened hybrid. A quadrupole coupling, as NMR sees it, is C_Q = eQV_zz/h, where V_zz is the largest principal value in size of the electric field gradient at the nucleus, with the atoms at rest and no spin. η is that tensor's asymmetry, from 0 to 1, and near 1 the sign of C_Q means little. Q is 2.85783 for ²H, −25.58 for ¹⁷O, 772 for ¹¹⁵In, 107 for ⁷¹Ga and 122 for ⁶⁷Zn, in mb (Pyykkö, Mol. Phys. 116, 1328, 2018), the last good to 8%. The cores are frozen, so their polarisation is left out. The atoms described are any H, any hydroxyl's O, the nearest metal to any H on metal and, where electrons are trapped, the nearby metal or pair of metals whose spheres gain most s electrons in r²SCAN. Beside an H, those must also match the metals that hold the electrons in our DFT code. If that leaves no O or no metal, the most changed one is added, which is that within 4 Å whose 1s level the defect moves most, up or down. In, Ga and Zn count as bonded to O within 2.65, 2.35 and 2.5 Å, and to H within 2.45, 2.2 and 2.25, and H to O within 1.3.", "film's_making": "The film is modelled by 7 cubic, periodic and stoichiometric cells of 162 atoms, with no surface and no hydrogen of their own. A learned potential cooled each from a melt, at 10 K/ps from 1,900 to 700 K, at no pressure. 1 more of this film's cells was dropped for beginning to crystallise. r²SCAN relaxed the cells to zero pressure, though a cube keeps a shear stress of about 1 GPa, and aged them: it put a vacancy (neutral, and +2) or a proton at each O, or a hydride beside each metal atom, relaxed, undid that and relaxed again, and kept any form that was over 0.04 eV lower with no O–O or metal–metal bond. A wider search can still find lower ones. A sputtered or ALD film isn't made so, and its structure may differ.", "known_errors": "Against PySCF's r²SCAN with all electrons in 11 small molecules, the gradients at In, Ga and Zn were on average 10 to 12% too small with the usual potentials, and 2 to 4% with semicore ones, which free the next s and p shells. With either they were about 4% too small at O, and 3% too large at H. In four cells of amorphous InGaZnO₄, semicore potentials raised In's by 10%, Ga's by 9% and Zn's by 4%. No value here is corrected for that. In five defects' cells with the usual potentials, a cutoff of 600 eV or four k-points moved an element's in r²SCAN by under 1% on average. No larger cell was tried, and no second code has repeated a film.", "lab_check": "Against seven measured couplings of Zn, Ga and O in crystalline oxides and hydroxides, r²SCAN's median miss was 20%, which misses our bar of 15%, LAK's 20% and HSE06's 18%. r²SCAN's were 20 to 26% too small at three Ga, 43% at the one Zn, and up to 17% too large at three O. With semicore potentials, which we tried afterwards, its median miss was 18%. We found none at In or H, or in a film.", "series": "Quadrupole couplings: added H atoms in amorphous In–Ga–Zn oxide (In:Ga:Zn = 5:1:6)", "cell": {"name": "cell 1, site 137", "atoms_with_no_defect": "In30 Ga6 Zn36 O90", "side_Å": 12.66, "film's_density_g/cm³": 6.14}, "charge": "−1", "hydrogen_is": "H on metal", "atoms_within_4_Å_of_the_defect_or_described_below,_by_their_numbers_in_this_cell,_xyz_in_Å": "H 162: 0.00 0.00 0.00; In 27: 1.48 -0.57 0.97; Zn 67: -1.15 1.38 -0.53; O 81: -0.51 -2.04 1.01; Zn 71: 1.43 -0.15 -1.95; In 28: -1.41 -1.84 -0.90; O 97: 0.04 2.47 0.57; O 137: 0.21 1.42 -2.09; O 127: 2.36 0.86 -0.41; O 89: -2.52 -0.04 -0.80; O 141: 0.40 -1.88 -1.96; O 99: 1.17 0.46 2.82; Ga 33: -1.84 -1.40 2.15; Zn 70: 1.58 2.48 -1.20; Zn 64: 0.78 2.24 2.27; O 95: 2.74 -1.85 -0.34; O 107: -2.80 0.14 1.98; O 148: 2.23 -1.92 2.54; O 112: -2.48 3.04 -0.42", "about_this_form": ["This form came from a search for H on metal, which usually isn't the lowest at this charge: in r²SCAN a hydroxyl beside a metal–metal bond is often lower."], "nuclei": [{"nucleus": "²H of atom 162", "is": "an H on metal", "neighbours_(and_how_many_O_each_metal_has)": "In at 1.86 Å (5 O), Zn at 1.87 Å (4 O); nearest O at 2.33 and 2.53 Å", "C_Q_MHz": {"r²SCAN": 0.051, "LAK": 0.053, "HSE06": 0.053}, "η": {"r²SCAN": 0.2, "LAK": 0.2, "HSE06": 0.18}}, {"nucleus": "¹⁷O of atom 81", "is": "the most changed O within 4 Å", "neighbours_(and_how_many_O_each_metal_has)": "Ga at 1.86 Å (4 O), In at 2.12 Å (5 O), In at 2.28 Å (6 O), In at 2.47 Å (5 O)", "from_the_defect_Å": 2.33, "in_the_perfect_film": "Ga at 1.87 Å (4 O), In at 2.15 Å (5 O), In at 2.24 Å (5 O), In at 2.61 Å (6 O)", "moved_from_there_Å": 0.58, "in_the_perfect_film_in_r²SCAN": {"C_Q_MHz": 3.4, "η": 0.73}, "C_Q_MHz": {"r²SCAN": 4.62, "LAK": 4.45, "HSE06": 4.81}, "η": {"r²SCAN": 0.32, "LAK": 0.29, "HSE06": 0.35}}, {"nucleus": "¹¹⁵In of atom 27", "is": "the nearest metal to an H on metal", "neighbours": "O at 2.14, 2.18, 2.20, 2.22 and 2.47 Å; H at 1.86 Å; nearest metal Zn at 2.96 Å", "from_the_defect_Å": 1.86, "in_the_perfect_film": "O at 2.10, 2.10, 2.17, 2.18 and 2.24 Å; nearest metal Zn at 3.12 Å", "moved_from_there_Å": 0.29, "in_the_perfect_film_in_r²SCAN": {"C_Q_MHz": 322, "η": 0.47}, "C_Q_MHz": {"r²SCAN": 239, "LAK": 236, "HSE06": 248}, "η": {"r²SCAN": 0.76, "LAK": 0.76, "HSE06": 0.77}}], "other_atoms_within_4_Å": {"columns": "the atom (and its neighbours), its distance from the defect in Å, C_Q in MHz in the perfect film in r²SCAN, the same here in r²SCAN, LAK and HSE06, and η here in r²SCAN", "rows": ["Zn 67 (4 O and 1 H, was 5 O) 1.87 18.4 -21.2 -21.5 -22.0 0.86", "Zn 71 (4 O) 2.42 11.4 11.1 11.5 11.3 0.70", "In 28 (5 O) 2.49 120 120 119 125 0.72", "O 97 (InZn3) 2.53 3.57 -3.13 -3.02 -3.17 0.89", "O 137 (InZn3) 2.53 1.55 1.21 1.16 1.24 0.73", "O 127 (InZn3) 2.54 4.15 3.71 3.55 3.81 0.36", "O 89 (In3Zn) 2.64 2.82 -2.53 -2.47 -2.59 0.92", "O 141 (In3Zn) 2.74 2.54 2.55 2.49 2.61 0.47", "O 99 (InZn3) 3.09 2.38 -2.01 1.92 -2.11 0.93", "Ga 33 (4 O) 3.15 -20.0 -18.3 -18.3 -19.2 0.50", "Zn 70 (5 O) 3.18 -20.4 -19.2 -19.5 -19.8 0.58", "Zn 64 (4 O) 3.28 22.4 24.9 25.4 25.7 0.82", "O 95 (In3Zn) 3.32 1.75 1.69 1.63 1.70 0.38", "O 107 (In2Ga, was In3Ga) 3.43 -4.08 -3.62 -3.51 -3.64 0.57", "O 148 (In3Zn) 3.88 -2.10 -1.73 -1.69 -1.77 0.81", "O 112 (In2Zn2) 3.94 -2.81 -3.01 -2.84 -3.19 0.08"]}, "run_times": ["r²SCAN ground state, with core levels and field gradients, in VASP, 2 runs (162 to 163 atoms): 756 to 776 s each on 16 vCPUs (AMD EPYC).", "LAK ground state, with core levels and field gradients, in VASP (163 atoms): 697 s on 16 vCPUs (AMD EPYC).", "HSE06 ground state, with core levels and field gradients, in VASP (163 atoms): 3,563 s on 16 vCPUs (AMD EPYC)."]}